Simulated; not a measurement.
{"subject": "Diffusion of one Cu adatom on W(110) with Ga in a quarter of its top layer", "series": ["Adatoms on W(110) with Ga in a quarter of its top layer, in which the adatom changes", "Cu adatoms on W(110), with a solute in a quarter of its top layer, in which the solute changes"], "substrate": "The cell has Ga₄W₆₀ and one adatom, in 10.95 × 10.95 Å at 109°, and is 22.2 Å high. It was cut from the bcc crystal (a = 3.162 Å in r²SCAN+rVV10), with close-packed rows along x, and its lowest 32 atoms are held. The added element's arrangement is a chosen model, p(2×2), and wasn't compared with others, such as mixed, clustered or misfitted ones. The clean slab was relaxed in each semilocal method, also from one random shake, which found nothing lower by over 0.02 eV. No other reconstruction was tried, whatever the real face does.", "method": {"r²SCAN+rVV10": "Plane-wave PAW in the DFT code, with a cutoff of 450 eV (the middle of a smooth one), 3 × 3 k-points centred on Γ, Gaussian smearing of 0.15 eV extrapolated to zero, and a dipole correction. Sites and saddles were run without spin, unless a test of each found a lower magnetic state. Each site and saddle is converged to 0.03 eV/Å on DFT's own forces, and each saddle's DFT curvature along its path is negative or nearly zero, unless a doubt says otherwise. Forces had an SCF tolerance of 1e-6 eV an atom, which is looser than the default. Each energy had the default, and the program's search for lower electronic states.", "PBEsol": "Converged in the same way at its own lattice constant (-0.2%), with a cutoff of 420 eV. Its points began at r²SCAN+rVV10's, and it had no search of its own for other sites or paths.", "RPBE": "Converged in the same way at its own lattice constant (+1.1%), with a cutoff of 420 eV. Its points began at r²SCAN+rVV10's, and it had no search of its own for other sites or paths.", "search": "The learned potential PET-MAD-S v1.6.0 and then PET-OMat-S v1.0.0, corrected to this case's 43 r²SCAN+rVV10 points, proposed the structures. From 14 unlike places it found 2 sites and traced 4 paths between sites, and 5 exchanges with one surface atom, of which DFT followed the lowest if it came within about 0.6 eV of the hops. Every energy here is DFT's, but which sites a saddle joins, and the stability of each point in other directions, rest on that corrected potential.", "left_out": "The energies have no zero-point or thermal part, and no spin–orbit coupling. The cell is neutral, and the surface has no defects but those named."}, "known_errors": ["No measurement on a strained, capped, alloyed or partly covered metal was compared. Against 87 measured barriers on flat faces, mostly of metals, r²SCAN+rVV10's median error is 26% (0.08 eV), more often too high than too low, which misses our mark of 20%. Between cases that share an adatom or a substrate and differ by over 0.1 eV, it has the right order in 169 of 186 pairs, with a mean error of 47% of the mean difference. The measurements have errors too, and those of different laboratories sometimes differ severalfold. On the 67 that all three have, the median errors are 25% in r²SCAN+rVV10, 26% in PBEsol and 19% in RPBE.", "Against 26 measured adsorption energies of metal atoms, nearly all on metals, r²SCAN+rVV10's median error is 26% (0.53 eV; always guessing the measured median gives 15%), and it binds too strongly in 21. That misses our mark of 10%.", "A harder search from other starts, begun on another potential, was made for 24 random cases of this sort. It changed none of 31 barriers by over 0.03 eV, and 2 more had a value in only one of the searches. Rearranged structures are only met by chance, and it met one over 0.1 eV below the usual search's lowest in 1 of those cases. In one its lowest site was 1.6 eV (20%) higher.", "In 15 random cases on flat metals, two more layers with a finer k-mesh and more vacuum changed barriers by a mean of 0.01 eV (2% of their mean size) and at most 0.03 eV, and adsorption energies by a mean of 0.04 eV (1% or less of their mean size) and at most 0.14 eV. In 1 case the larger cell gave no barrier. In one more the two cells' lowest sites were unlike structures, 2.8 eV apart.", "In 11 random cases on flat metals, a wider cell changed barriers by a mean of 0.01 eV (3% of their mean size) and at most 0.07 eV, and adsorption energies by a mean of 0.04 eV (1% of their mean size) and at most 0.11 eV. In one more the two cells' lowest sites were unlike structures, 1.1 eV apart."], "meanings": "An adsorption energy is from the clean slab and the free atom, and is negative where the atom binds. A barrier for hopping is the highest saddle on the lowest route that was found from the adatom's lowest site to a copy of it, less that site's energy. A structure counts as rearranged, and not as a site, if an atom of the slab has left its place, or if the adatom lies over 2 Å below where it would touch the slab from above (by covalent radii). In an exchange the adatom takes a surface atom's place, and that atom becomes the adatom. Its barrier also counts from the lowest site.", "energies_eV": {"barrier for hopping, in the easiest direction": {"r²SCAN+rVV10": 0.524, "PBEsol": 0.564, "RPBE": 0.52}, "barrier for exchange with a surface atom": {"r²SCAN+rVV10": 0.839, "PBEsol": 0.818, "RPBE": 0.864}, "adsorption energy": {"r²SCAN+rVV10": -3.747, "PBEsol": -3.769, "RPBE": -2.948}}, "agreement_between_methods": ["The barrier for hopping spans 0.044 eV among these 3 methods, or 8% of their mean size.", "The adsorption energy spans 0.821 eV among these 3 methods, or 24% of their mean size.", "Of the easiest hop and exchange, the easiest hop is lower in r²SCAN+rVV10, PBEsol and RPBE.", "They agree on the sign of each energy that more than one of them gives."], "rates_per_second": {"about": "At 25, 100, 250 and 400 °C, for crossing one copy of that saddle from the site that its barrier counts from, by transition-state theory with no tunnelling or recrossing. Every method takes r²SCAN+rVV10's prefactors, which treat the adatom alone, on a held slab, as a quantum harmonic oscillator. The prefactors haven't been checked against measurements, and an error of 0.1 eV in a barrier changes a rate 49-fold at 25 °C and 5.6-fold at 400 °C.", "hopping, in the easiest direction": {"prefactor": "1.5e12, 1.5e12, 1.5e12, 1.5e12 (from vibrations of 1.5, 3.8 and 5.3 THz at the site, and 3.7 and 5.8 THz across the saddle)", "r²SCAN+rVV10": "2.0e3, 1.2e5, 1.3e7, 1.8e8", "PBEsol": "4.3e2, 3.5e4, 5.4e6, 8.8e7", "RPBE": "2.4e3, 1.4e5, 1.4e7, 1.9e8", "fastest_over_slowest": "5.5, 3.9, 2.7, 2.1"}, "exchange with a surface atom": {"prefactor": "1.5e12, 1.5e12, 1.5e12, 1.5e12 (assumed to be that for hopping in the easiest direction, so these rates may be tenfold off or more)", "r²SCAN+rVV10": "9.7e-3, 6.8e0, 1.2e4, 7.7e5", "PBEsol": "2.2e-2, 1.3e1, 1.9e4, 1.1e6", "RPBE": "3.6e-3, 3.1e0, 7.0e3, 5.0e5", "fastest_over_slowest": "6, 4.2, 2.8, 2.2"}}, "routes_in_r²SCAN+rVV10": {"barrier for hopping, in the easiest direction": "Routes of this height span the whole plane. On the corrected potential one of them has 2 moves, of 2.6 and 2.9 Å, and advances by (5.5, 0.0) Å.", "barrier for exchange with a surface atom": "On the corrected potential the Ga atom that is pushed out ends 2.8 Å from where the adatom was."}, "sites_and_saddles_in_r²SCAN+rVV10": {"lowest site": {"place": "0.2 Å from a long bridge (the lattice's own site)", "nearest_neighbours_A": "2 W at 2.51, 1 W at 2.70", "height_over_the_clean_slab's_outermost_atom_A": 1.5, "most_displaced_atom_of_the_slab": "W, by 0.14 Å", "adatom's_Bader_charge_e": -0.24, "adatom's_Hirshfeld_moment_muB": 0.0, "change_in_the_work_function_eV": -0.14, "atoms_around_the_adatom_A": "Cu 0.00 0.00 0.00; W -0.81 -1.54 -1.82; W 1.18 1.28 -1.82; W -1.64 1.16 -1.81; Ga 1.98 -1.40 -1.51; W 0.24 -0.17 -3.92; Ga 0.19 3.80 -1.48; Ga -3.52 -1.44 -1.48"}, "saddle of the hop": {"energy_over_the_lowest_site_eV": 0.524, "place": "a short bridge", "nearest_neighbours_A": "1 Ga at 2.36, 1 W at 2.40", "height_over_the_clean_slab's_outermost_atom_A": 1.65, "most_displaced_atom_of_the_slab": "Ga, by 0.19 Å", "adatom's_Bader_charge_e": -0.15, "adatom's_Hirshfeld_moment_muB": 0.0, "change_in_the_work_function_eV": -0.2, "adatom's_rough_share_of_the_motion_along_the_path": 0.98, "atoms_around_the_adatom_A": "Cu 0.00 0.00 0.00; Ga -1.55 0.01 -1.79; W 1.37 0.03 -1.97; W -0.50 -2.55 -1.95; W 0.40 2.58 -1.96; W 2.24 -2.57 -1.98; W -2.35 2.62 -1.96"}, "saddle of the exchange": {"energy_over_the_lowest_site_eV": 0.839, "nearest_neighbours_A": "1 Ga at 2.22, 1 W at 2.53, 2 W at 2.54", "height_over_the_clean_slab's_outermost_atom_A": 0.74, "most_displaced_atom_of_the_slab": "Ga, by 1.49 Å, with its neighbours 1 Cu at 2.22, 1 W at 2.53, 2 W at 2.64 Å", "adatom's_Bader_charge_e": -0.38, "adatom's_Hirshfeld_moment_muB": 0.0, "change_in_the_work_function_eV": 0.05, "adatom's_rough_share_of_the_motion_along_the_path": 0.61, "atoms_around_the_adatom_A": "Cu 0.00 0.00 0.00; Ga 1.28 1.81 0.19; W -2.16 0.80 -1.06; W 1.47 -1.77 -1.06; W -1.33 -1.88 -1.08; W -0.32 -0.45 -3.15; W -0.32 3.50 -1.04; W 3.41 0.86 -1.04; W 2.38 -0.40 -3.17; W -1.18 2.11 -3.17; W 1.52 2.15 -3.14"}, "end of the exchange": {"nearest_neighbours_A": "1 Ga at 2.28, 1 W at 2.51, 2 W at 2.61, 1 W at 2.82, 1 W at 2.88, 1 W at 2.94, 1 W at 2.95", "height_over_the_clean_slab's_outermost_atom_A": -0.35, "most_displaced_atom_of_the_slab": "Ga, by 1.80 Å, with its neighbours 1 Cu at 2.28, 1 W at 2.59, 1 W at 2.72, 1 W at 2.73 Å", "place": "in the place of the atom that it pushed out", "adatom's_Bader_charge_e": -0.46, "adatom's_Hirshfeld_moment_muB": 0.0, "change_in_the_work_function_eV": -0.06, "atoms_around_the_adatom_A": "Cu 0.00 0.00 0.00; Ga 0.92 1.31 1.62; W -0.75 -1.06 -2.15; W 1.09 -2.37 0.03; W -2.60 0.24 0.03; W 1.11 1.58 -2.06; W -1.66 -2.35 0.00; W 2.93 0.31 0.07; W -0.69 2.86 0.07; W 1.96 -0.99 -2.06; W -1.59 1.52 -2.07; W 2.11 2.98 0.04"}, "other site 1": {"energy_over_the_lowest_site_eV": 0.064, "place": "a long bridge (the lattice's own site)", "nearest_neighbours_A": "1 Ga at 2.37, 1 W at 2.48, 2 W at 2.76", "height_over_the_clean_slab's_outermost_atom_A": 1.42, "most_displaced_atom_of_the_slab": "Ga, by 0.31 Å", "adatom's_Bader_charge_e": -0.24, "adatom's_Hirshfeld_moment_muB": 0.0, "change_in_the_work_function_eV": -0.12, "atoms_around_the_adatom_A": "Cu 0.00 0.00 0.00; Ga -1.06 -1.50 -1.51; W 1.02 1.43 -1.75; W -1.76 1.28 -1.70; W 1.79 -1.23 -1.70; W 0.04 0.05 -3.86"}}, "clean_surface": {"work_function_eV": {"r²SCAN+rVV10": 4.78, "PBEsol": 4.77, "RPBE": 4.51}, "top_layer's_d_band_centre_from_the_Fermi_level_eV": {"r²SCAN+rVV10": {"W": 0.07}}}, "free_atom": {"moment_muB": {"r²SCAN+rVV10": 1.0, "PBEsol": 1.0, "RPBE": 1.0}}, "run_times": ["r²SCAN+rVV10 relaxation of a bulk metal in the DFT code (1 atoms): 9 s on 8 vCPUs (AMD EPYC).", "r²SCAN+rVV10 relaxation of a clean slab (64 atoms): 379 s on 16 vCPUs (AMD EPYC).", "search for sites and paths on the learned potential PET-MAD-S v1.6.0 (65 atoms): 1,092 s on 8 vCPUs (AMD EPYC).", "r²SCAN+rVV10 single points that steer the search in the DFT code, 9 runs (65 atoms): 38 to 403 s each on 16 vCPUs (AMD EPYC, AMD EPYC 9755, AMD EPYC 9R45, Intel Xeon, Intel Xeon 6975P-C).", "search for sites and paths on the learned potential PET-OMat-S v1.0.0, corrected to the DFT points so far (65 atoms): 376 s on 16 vCPUs (AMD EPYC).", "search for sites and paths on the learned potential PET-OMat-S v1.0.0, corrected to the DFT points so far, 3 runs (65 atoms): 149 to 280 s each on 8 vCPUs (AMD EPYC, Intel Xeon).", "r²SCAN+rVV10 points that settle a minimum, and its search for lower states, in the DFT code, 3 runs (65 atoms): 530 to 779 s each on 16 vCPUs (AMD EPYC, Intel Xeon, Intel Xeon 6975P-C).", "r²SCAN+rVV10 points that settle a saddle, and its search for lower states, in the DFT code, 2 runs (65 atoms): 562 to 672 s each on 16 vCPUs (AMD EPYC, Intel Xeon).", "r²SCAN+rVV10 single point of a clean slab, with the search for lower states, in the DFT code (64 atoms): 492 s on 16 vCPUs (AMD EPYC).", "r²SCAN+rVV10 states of a free atom in the DFT code (1 atoms): 31 s on 8 vCPUs (AMD EPYC).", "r²SCAN+rVV10 single points for the adatom's vibrations in the DFT code, 2 runs (65 atoms): 279 to 373 s each on 16 vCPUs (Intel Xeon, Intel Xeon 6975P-C).", "PBEsol relaxation of a bulk metal in the DFT code (1 atoms): 8 s on 8 vCPUs (AMD EPYC).", "PBEsol relaxation of a clean slab, 2 runs (64 atoms): 30 to 539 s each on 16 vCPUs (Intel Xeon, Intel Xeon 6975P-C).", "PBEsol single point of a clean slab, with the search for lower states, in the DFT code (64 atoms): 235 s on 16 vCPUs (Intel Xeon).", "PBEsol states of a free atom in the DFT code (1 atoms): 11 s on 8 vCPUs (AMD EPYC).", "PBEsol points that settle a minimum, and its search for lower states, in the DFT code, 2 runs (65 atoms): 192 to 342 s each on 16 vCPUs (AMD EPYC, Intel Xeon 6975P-C).", "PBEsol points that settle a saddle, and its search for lower states, in the DFT code, 2 runs (65 atoms): 281 to 458 s each on 16 vCPUs (AMD EPYC, Intel Xeon).", "RPBE relaxation of a bulk metal in the DFT code (1 atoms): 7 s on 8 vCPUs (AMD EPYC).", "RPBE relaxation of a clean slab, 2 runs (64 atoms): 34 to 394 s each on 16 vCPUs (Intel Xeon).", "RPBE single point of a clean slab, with the search for lower states, in the DFT code (64 atoms): 194 s on 16 vCPUs (AMD EPYC).", "RPBE states of a free atom in the DFT code (1 atoms): 11 s on 8 vCPUs (AMD EPYC).", "RPBE points that settle a minimum, and its search for lower states, in the DFT code, 2 runs (65 atoms): 329 to 386 s each on 16 vCPUs (Intel Xeon, Intel Xeon 6975P-C).", "RPBE points that settle a saddle, and its search for lower states, in the DFT code, 2 runs (65 atoms): 628 to 871 s each on 16 vCPUs (Intel Xeon)."]}